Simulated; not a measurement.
{"formula": "SrMgP3O2N5", "space_group": "P2_1/c", "property": "point defect", "of": {"defect": "N vacancy", "site": ["N", "4e", 0.3243, 0.0239, 0.6971]}, "method": {"name": "HSE06 supercell at one k-point, with the atoms held where r²SCAN left them after a search in PBEsol, and corrected for its size", "program": "VASP 6.6.1, with our DFT code for the band gap and the permittivities, and pydefect 0.10.1 for the correction", "known_error": "Seven anion vacancies' levels were 0.5 eV from measured ones on average."}, "notes": ["The remaining notes are on the crystal's structure and ground state.", "The gap in r²SCAN is typically 20 to 30% too narrow, by our tests."], "caution": "Some of these results are doubtful; see the notes after them.", "values": {"host_band_gap_eV": 5.62, "stable_charges": [1, -1], "further_charges_may_be_stable": true, "transition_levels": [{"charges": "+1/-1", "above_valence_band_eV": 3.01, "below_conduction_band_eV": 2.6}]}, "structure": {"cell": {"a": 6.942, "b": 6.622, "c": 13.954, "beta": 118.42}, "sites": [["Sr", "4e", 0.0188, 0.2457, 0.3935], ["Mg", "4e", 0.4797, 0.0065, 0.115], ["P", "4e", 0.2242, 0.2406, 0.7102], ["P", "4e", 0.2408, 0.7245, 0.9116], ["P", "4e", 0.4366, 0.5172, 0.1195], ["O", "4e", 0.2125, 0.0917, 0.1298], ["O", "4e", 0.2788, 0.55, 0.4502], ["N", "4e", 0.0142, 0.6997, 0.7992], ["N", "4e", 0.2295, 0.5822, 0.0029], ["N", "4e", 0.3243, 0.0239, 0.6971], ["N", "4e", 0.3911, 0.2046, 0.3381], ["N", "4e", 0.4478, 0.6889, 0.8898]], "relaxed_in": "r²SCAN", "starting_structure": "a calculated one from the Materials Project"}, "ground_state": {"method": "r²SCAN", "program": "our DFT code", "energy_above_hull_meV_per_atom": 0, "magnetic_order": "none"}, "notes_on_the_results": {"notes": ["Charges from +3 to −3 were calculated, in a supercell of 96 atoms whose images lie 9.6 Å apart. There, at one mean-value k-point, away from Γ, VASP relaxed 20 defect structures with PBEsol, and then, with r²SCAN, the best at each charge that the defect held. A relaxation stops, often at its first step in the second functional, once it is predicted to gain under 4 meV more in the first or 8 meV in the second, and that gain is counted. One that runs out of steps may have up to 50 meV left. The size correction (after Kumagai and Oba) uses a static permittivity of 9.3 to 10.6 by axis. Of three sites it is on the one that is lowest at a charge of +3, by 0.10 and 0.32 eV in PBEsol. Its other charges were started only there, and on another site its levels may differ. Of the five sites that N has, only three were calculated.", "VASP then ran HSE06 on five of the defect's structures and on the perfect cell, with the atoms held. Those are the states that were stable in r²SCAN or might become so, and the hybrid hasn't tested any other charge. The valence-band top is the perfect cell's highest level, moved by r²SCAN's step from its k-point to the true top, and the gap of 5.6 eV is HSE06's by our DFT code.", "As the Fermi level rises through the gap, the defect's charge seems to go from +1 to −1. (+1/−1) lies 3.01 eV above the valence-band top and 2.60 eV below the conduction-band bottom. It takes more than one electron at once, but there the charge 0 lies 0.00 eV higher, so near that a negative U isn't shown.", "Counting from the valence-band top, the study from r²SCAN's energies, in the same gap, has (+1/0) at 2.95 eV; (0/−1) at 3.15 eV.", "At a charge of +1, its 2 nearest P (at first 1.64 Å away) move about 0.15 Å inwards. At a charge of −1, its 2 nearest P (at first 1.64 Å away) move by up to 0.1 Å outwards and 0.1 Å inwards.", "The study in r²SCAN has these doubts, which the hybrid hasn't tested. With the Fermi level at the valence-band top, O on N's site and a distant vacancy of O together cost 2.2 eV less, so there this vacancy may turn into such a pair. A separate search, for the crystal's doping limits, found this defect lower, with a formation energy at the valence-band top of 15.62 eV at a charge of −3 and 21.29 eV at −4, though perhaps on another site. So a stable charge or a level may be missing or wrong here.", "HSE06 often makes so wide a gap too narrow, by a few tenths of an eV or, in the widest, by over 2 eV, so levels may lie further from one edge or both than is given, and one just inside the true gap may be missed."]}, "run_times": {"this_property": ["Our DFT code, r²SCAN single point (48 atoms, 18 k-points): 12 s on 16 vCPUs (Intel Xeon).", "Our DFT code, HSE06 single point with band energies (48 atoms, 8 k-points, bands at 1 k-point): 92 s on 16 vCPUs (AMD EPYC).", "Our DFT code, r²SCAN single point with band energies (48 atoms, 36 k-points, bands at 4 k-points): 18 s on 16 vCPUs (Intel Xeon).", "Our DFT code, r²SCAN DFPT Γ-point phonons, permittivity and Born charges with their ground state (48 atoms, 18 k-points, further k-points of its own for the field's response): 2.3 min on 16 vCPUs (AMD EPYC).", "pydefect, finite-size charge corrections, 25 runs: 2 to 3 s each on 4 vCPUs, summing to 55 s.", "Its runs, timed or not, include those on the perfect crystal, and the semilocal search for the defect's structures."]}}